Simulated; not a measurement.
{"formula": "La8Pt5Au", "space_group": "I-4", "property": "plasma frequency and Fermi velocity", "method": {"name": "r²SCAN", "program": "The DFT code and BoltzTraP2 26.3.1", "known_error": "In our tests on 28 metals, its plasma frequencies missed the measured ones by 13% in the median and were mostly too high, most of all in the magnets Fe and FeSn, at 1.7 and 2.6 times the measured."}, "notes": ["BoltzTraP2 interpolated the bands from 537 irreducible k-points. The sums over the Fermi surface are at 300 K, without spin–orbit coupling. The plasma frequency is Drude's, unscreened. All electrons are taken to have one mean free path λ, which isn't calculated. Correlations that make electrons heavier are left out."], "values": {"plasma_frequency_eV": 1.55, "rms_fermi_velocity_1e5_m_per_s": 1.64, "resistivity_times_mean_free_path_1e-16_ohm_m2": 37.2, "lowest_plasma_frequency_eV": 1.48, "highest_plasma_frequency_eV": 1.58, "resistivity_times_mean_free_path_along_best_axis_1e-16_ohm_m2": 36.9, "resistivity_times_mean_free_path_along_worst_axis_1e-16_ohm_m2": 37.6}, "structure": {"cell": {"a": 9.242, "c": 9.091}, "sites": [["La", "8g", 0.0586, 0.1825, 0.3204], ["La", "8g", 0.0592, 0.3025, 0.9302], ["Pt", "2a", 0, 0, 0], ["Pt", "8g", 0.13, 0.2517, 0.623], ["Au", "2c", 0, 0.5, 0.25]], "relaxed_in": "r²SCAN", "starting_structure": "a calculated one from the Alexandria database"}, "ground_state": {"method": "r²SCAN", "program": "dft", "energy_above_hull_meV_per_atom": 20, "magnetic_order": "none"}, "notes_on_the_results": {"notes": ["The plasma frequency is 1.58 eV in the ab plane and 1.48 along c, with a root mean square of 1.55. On their own k-mesh, these sums have 0.95 states per eV and atom at the Fermi level.", "The resistivity times λ is 36.9 × 10⁻¹⁶ Ω m² in the ab plane and 37.6 along c, with a harmonic mean of 37.2."]}, "run_times": {"this_property": ["r²SCAN single point with band energies, 7 runs (14 atoms, 108 k-points): from 16 s (bands at 32 k-points) to 2.1 min (bands at 320 k-points) on 16 vCPUs, summing to 8.8 min.", "BoltzTraP2, band interpolation and Boltzmann transport, 4 runs (14 atoms, 9 bands): from 4 s (537 irreducible k-points) to 5 s (192 irreducible k-points) on 4 vCPUs (Intel Xeon), summing to 19 s.", "Together these used 2.4 vCPU-hours."]}}